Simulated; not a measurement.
{"formula": "Sr2MoO4", "space_group": "Immm", "property": "pair of antisites", "of": {"defect": "Mo and Sr on each other's sites", "charge": 0}, "method": {"name": "r²SCAN+U (U = 2.7 eV on Mo) supercell, relaxed in a fixed cell", "program": "dft", "known_error": "It wasn't checked against measurement; in seven tests a larger cell changed it by up to 0.34 eV, and may change it by more where the two atoms aren't neighbours or leave their sites."}, "notes": ["The remaining notes are on the crystal's structure and ground state.", "r²SCAN+U can choose the wrong magnetic order, or give one to a crystal that really has none.", "With a U, an order of the d orbitals can distort a crystal far more than it really does."], "caution": "Some of these results are doubtful; see the notes after them.", "structure": {"cell": {"a": 3.889, "b": 4.014, "c": 12.822}, "sites": [["Sr", "4i", 0, 0, 0.3517], ["Mo", "2a", 0, 0, 0], ["O", "2b", 0, 0.5, 0.5], ["O", "2d", 0.5, 0, 0.5], ["O", "4i", 0, 0, 0.1632]], "relaxed_in": "r²SCAN+U (U = 2.7 eV on Mo)", "starting_structure": "a calculated one from the Materials Project"}, "values": {"energy_to_exchange_two_nearby_atoms_eV": null}, "ground_state": {"method": "r²SCAN+U", "program": "dft", "energy_above_hull_meV_per_atom": 7, "magnetic_order": "antiferromagnetic", "kind_of_order_is_decided_in_this_method": false}, "notes_on_the_results": {"notes": ["Another defect let the crystal relax to a form that is 5 meV per atom lower, so the crystal may be unstable, though in a metal so small a gain may come from the sampling of k-points.", "Its energy isn't settled. The supercell's run with both atoms back on their own sites didn't finish, so it isn't known how much the crystal itself gains by distorting. In a supercell of 84 atoms that repeats every 10.6 Å, the calculation gave 4.87 eV for the exchange of Mo–Sr (3.38 Å). The cell's net moment changed by 6.00 μB. A lone swap's energy in this crystal may be very different, so nothing here counts as a value. A learned potential (PET-OMat) gave DFT its first guess.", "The remaining notes are on the crystal's structure and ground state.", "The crystal's relaxation began in space group I4/mmm with 7 atoms in the primitive cell, and didn't keep that symmetry.", "The magnetic order is undecided, since the states that were compared may fill their orbitals differently.", "Against the structure on which the magnetic orders were first compared, the lowest one's relaxation strains the crystal by up to 1.7%.", "The crystal comes out as a metal with its U, which suits insulators: a U favours moments, and an order of charges or orbitals that would open a gap can be missed."]}, "run_times": {"this_property": ["The learned potential PET-OMat, relaxations of a supercell with an antisite pair (84 atoms, 1 defect position): 93 s on 16 vCPUs (AMD EPYC).", "r²SCAN+U relaxation in a fixed cell, with its SCF unconverged, 3 runs (84 atoms, 16 k-points, spin-polarised): 20 to 30 min each on 16 vCPUs, summing to 71 min.", "r²SCAN+U relaxation in a fixed cell, 3 runs (84 atoms, 16 k-points, spin-polarised): from 3.7 h (17 steps) to 4.4 h (23 steps) on 32 vCPUs, summing to 12 h.", "r²SCAN+U relaxation in a fixed cell, 2 runs (84 atoms, 16 k-points, spin-polarised): 43 min (7 steps) and 44 min (6 steps) on 16 vCPUs (AMD EPYC).", "r²SCAN+U single point, 3 runs (spin-polarised): from 48 s (14 atoms, 96 k-points) to 7.7 min (84 atoms, 16 k-points) on 16 vCPUs, summing to 12 min.", "r²SCAN+U single point, 3 runs (84 atoms, spin-polarised): from 19 min (16 k-points) to 2.1 h (144 k-points) on 32 vCPUs, summing to 3.5 h.", "r²SCAN+U single point, with its SCF unconverged (84 atoms, 144 k-points, spin-polarised): 79 min on 32 vCPUs (AMD EPYC).", "r²SCAN+U single point, out of memory (84 atoms, 144 k-points, spin-polarised): 29 s on 32 vCPUs (Intel Xeon).", "r²SCAN+U single point, out of memory (84 atoms, 144 k-points, spin-polarised): 26 s on 16 vCPUs (AMD EPYC).", "Together these used 587 vCPU-hours.", "Its runs, timed or not, include those on the perfect crystal."]}}